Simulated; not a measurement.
{"material": "amorphous Si₆₇C₃₃ at 2.352 g/cm³", "nominal_atomic_percent": {"C": 33.0, "Si": 67.0}, "how_its_cells_were_made": "Learned potentials (NEPs) cooled 6 melts of about 100 atoms (starting temperature 3100 to 3300 K) at 7.1 to 110 K/ps, at the stated density. Of several coolings of each, the amorphous one of lowest energy was annealed by the learned potential PET-MAD. The amorphous ones were 6 from the NEP fitted to PBEsol. VASP, in r²SCAN+rVV10 without spin, then relaxed each glass's atoms at 0 K. Springs hindered gas molecules from forming while it was hot. The density is an input. So fast a quench leaves far more dangling bonds than a real film has, and the composition may really crystallise or unmix.", "cell": "Number 1 of 6. One cell's values scatter about the glass's.", "atoms_in_the_cell": {"C": 33, "Si": 67}, "structure": {"method": "A learned potential's quench, last relaxed in r²SCAN+rVV10 by our DFT code.", "cubic_cell_side_angstrom": 11.716, "positions_angstrom": {"C": [[11.13, 0.51, 6.45], [6.08, 1.77, 1.96], [5.29, 0.52, 11.02], [11.18, 10.27, 3.87], [2.36, 10.12, 2.9], [4.09, 11.15, 8.33], [5.14, 10.93, 2.21], [0.25, 9.15, 0.84], [8.04, 4.13, 2.31], [11.35, 2.0, 9.18], [10.77, 2.97, 2.84], [10.19, 11.22, 10.93], [2.19, 3.9, 3.1], [8.13, 1.52, 9.27], [2.51, 1.32, 10.14], [9.08, 5.22, 11.49], [4.39, 1.16, 4.61], [4.82, 5.01, 9.59], [1.09, 10.88, 8.64], [6.75, 3.27, 11.22], [5.31, 1.88, 8.36], [2.54, 8.43, 7.44], [2.16, 10.97, 5.83], [0.08, 0.41, 1.63], [2.2, 1.81, 7.17], [3.86, 3.34, 0.26], [3.04, 1.22, 1.62], [1.32, 1.16, 4.11], [0.22, 3.57, 5.47], [9.52, 1.94, 0.27], [7.57, 10.66, 0.31], [0.82, 3.07, 0.37], [1.78, 4.37, 9.92]], "Si": [[0.56, 0.85, 7.9], [0.67, 4.88, 11.47], [8.42, 3.5, 0.42], [3.29, 9.67, 11.25], [0.69, 2.92, 3.81], [6.4, 1.77, 10.05], [4.35, 5.17, 7.9], [2.2, 5.82, 2.9], [1.36, 7.7, 8.61], [9.53, 1.84, 3.83], [1.78, 11.3, 10.35], [6.17, 0.06, 0.89], [5.86, 3.25, 7.19], [1.74, 0.26, 2.51], [3.86, 9.63, 1.82], [0.09, 10.97, 0.16], [7.74, 8.54, 3.39], [6.25, 10.27, 3.54], [3.97, 6.4, 4.48], [10.36, 11.55, 2.75], [7.43, 10.15, 10.13], [3.46, 4.73, 10.78], [10.45, 5.93, 0.89], [1.15, 2.63, 10.26], [1.53, 8.15, 11.32], [11.08, 5.3, 5.15], [5.24, 11.33, 5.25], [2.6, 7.85, 5.7], [9.79, 9.51, 10.17], [10.27, 5.12, 10.04], [5.58, 3.37, 0.95], [10.54, 2.28, 5.98], [3.5, 1.28, 8.52], [7.53, 6.36, 11.62], [1.67, 5.24, 8.28], [5.68, 0.14, 7.51], [10.86, 5.58, 7.73], [9.88, 10.8, 6.85], [10.34, 3.33, 8.14], [11.17, 2.15, 1.21], [9.11, 11.69, 0.68], [2.55, 10.26, 7.55], [7.97, 3.37, 8.44], [0.72, 7.15, 4.27], [11.38, 9.57, 8.41], [8.06, 8.84, 1.02], [6.59, 4.76, 10.06], [3.44, 4.1, 4.61], [1.83, 3.59, 6.49], [7.27, 2.61, 3.22], [6.59, 5.35, 1.84], [10.04, 9.12, 4.95], [3.07, 9.89, 4.66], [5.65, 7.28, 3.03], [2.45, 3.02, 1.45], [2.42, 6.27, 0.61], [2.65, 1.01, 5.45], [5.42, 2.78, 4.89], [7.94, 11.61, 8.28], [0.68, 9.18, 2.78], [9.84, 1.27, 10.22], [9.85, 4.62, 2.91], [4.55, 0.94, 2.71], [4.95, 10.62, 9.97], [3.71, 1.48, 11.54], [10.32, 8.27, 0.43], [0.45, 11.48, 5.07]]}}, "density": {"method": "It's an input.", "g_per_cm3": 2.35}, "pressure": {"method": "The static pressure at that density, in r²SCAN+rVV10 by our DFT code.", "known_error": "It was within 1.5 GPa of VASP's in 19 films. It depends on the quench, and isn't a prediction of a deposited film's stress.", "gpa": -5.5}, "thermal_conductivity": {"method": "Calculated by the harmonic theory of Allen and Feldman, in r²SCAN+rVV10 without spin, by our plane-wave PAW DFT code. That relaxed the cell's atoms again at its volume, to 0.003 eV/Å, and found its force constants by perturbation theory, at 500 eV and the k-point (¼, ¼, ¼). They were interpolated to 4×4×4 wavevectors. The long-ranged forces of the Born charges are left out in this cell, where the filled and empty levels at that k-point, which may be a defect's, lie within 0.5 eV, and the levels there are smeared by 0.05 eV. A mode's diffusivity sums its couplings to the others by the heat flux, and we gave that sum's delta function a Gaussian's standard deviation of 1.3 meV, which is four spacings of the lower half of the modes. The modes have Bose–Einstein statistics, and the structure is frozen at every temperature. Anharmonicity, the long free paths of sound waves, any electrons' heat and a film's interfaces are left out.", "known_error": "It failed its check, and can read far too low. For 17 films of silicon nitride, silicon and carbon at room temperature, it gave a median 0.7 of the measured value, and 0.4 to 1.0 for eight in ten. It told them apart no better than one constant does. Hydrogenated silicon came out at a third of the measured value, and a bulk diamond-like carbon at under a tenth. Three carbon films read 0.8 to 1.5 at room temperature, and 0.4 to 0.9 at 100 K.", "cautions": ["Some of these results are doubtful; see the notes after them."], "at_300_k_w_per_m_k": 0.741, "along_x_y_and_z_at_300_k_w_per_m_k": [0.835, 0.526, 0.862], "by_temperature_w_per_m_k": {"100 K": 0.365, "150 K": 0.529, "200 K": 0.632, "250 K": 0.698, "300 K": 0.741, "400 K": 0.791, "500 K": 0.817, "600 K": 0.833}, "notes_on_the_results": {"cautions": ["In this cell, halving or doubling the Gaussian changes the value at 100 K by 13%."]}}, "notes_on_the_results": {"remarks": ["The cells that count have small voids, as 2% of their volume lies over 2.5 Å from any atom."]}, "run_times": ["r²SCAN+rVV10 relaxation, perturbation theory and Allen–Feldman sums in our DFT code (100 atoms): 571 s on 16 vCPUs (AMD EPYC)."]}